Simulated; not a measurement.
{"formula": "CsTl2MnCl5", "space_group": "I4/mcm", "property": "refractive index and optical absorption", "method": {"name": "r²SCAN+U+rVV10 by independent particles, moved to HSE06's gap, without excitons, local fields, phonons or spin–orbit coupling", "program": "dft", "known_error": "We have no test on magnets, and in our tests on 54 other crystals with direct gaps over 1.2 eV, it missed the refractive index measured below the gap by 3% on average."}, "notes": ["In a magnet one shift for all transitions is crude, and those within an ion's own shell, which colour many such crystals, are missing. If p, d or f levels of Tl form a band edge, spin–orbit coupling mixes them, which can brighten a weak or forbidden transition, though not one that parity forbids, and can shrink the spread between polarisations.", "Spin–orbit coupling, which is left out, narrows the band gap by an estimated 0.23 eV, and may move the onsets by as much.", "The onsets share the error of HSE06's gap. In our tests on 44 magnetic insulators of 3d metals, HSE06 missed the measured gap, mostly an edge of absorption, by 0.7 eV on average, and was usually too wide.", "Coordinates of k are in the reciprocal axes of the conventional cell.", "The remaining notes are on the crystal's structure and ground state.", "In our tests on five chlorides and bromides, the gap in r²SCAN with a U was up to 1.5 eV too narrow.", "With spin–orbit coupling a gap in r²SCAN+U+rVV10 is usually too narrow, so it needn't be nearer the real one than the gap without.", "r²SCAN+U+rVV10 can choose the wrong magnetic order, or give one to a crystal that really has none."], "values": {"refractive_index_at_long_wavelengths": 1.91, "electronic_permittivity": 3.64, "refractive_index_at_589_nm": 1.96, "refractive_index_at_589_nm_by_polarisation": {"across c": 1.97, "along c": 1.94}, "birefringence_at_long_wavelengths": 0.027, "birefringence_at_589_nm": 0.033, "abbe_number": 25, "onset_of_direct_absorption_at_1_per_μm_eV": 4.41, "onset_above_band_gap_eV": 0.09, "onset_of_direct_absorption_at_10_per_μm_eV": 4.97, "direct_absorption_at_589_nm_per_μm": 0, "efficiency_of_an_ideal_solar_cell_0.5_μm_thick_by_direct_absorption_percent": 0.0}, "structure": {"cell": {"a": 8.507, "c": 14.667}, "sites": [["Cs", "4a", 0, 0, 0.25], ["Tl", "8h", 0.1601, 0.6601, 0], ["Mn", "4b", 0, 0.5, 0.25], ["Cl", "4c", 0, 0, 0], ["Cl", "16l", 0.1526, 0.6526, 0.3508]], "relaxed_in": "r²SCAN+U+rVV10 (U = 1.7 eV on Mn)", "starting_structure": "a calculated one from the Alexandria database"}, "ground_state": {"method": "r²SCAN+U+rVV10", "program": "dft", "energy_above_hull_meV_per_atom": 27, "magnetic_order": "antiferromagnetic"}, "notes_on_the_results": {"notes": ["Every transition is moved up by 0.58 eV, which makes the least direct gap 4.32 eV, as in HSE06. That is also its band gap.", "The transition across r²SCAN+U+rVV10's least direct gap, at the zone-boundary point k = (0, 0, 1), is weak: its Kane energy 2|p|²/m is 0.72 eV, as a mean over polarisations (1.1 across c and 0.00 along c). That is summed over the 2 transitions within about 0.03 eV of the lowest. The first transition at that point whose mean Kane energy is 1 eV or more lies 0.42 eV higher.", "Some polarisation reaches 1 per μm at 4.37 eV, and at 4.74 eV all of them do, a spread of 0.37 eV. By axis, it is first reached at 4.37 eV across c and 4.74 eV along c.", "Up to 11 eV, the mean ε₂, smoothed by 0.1 eV, has peaks of 4.5 at 5.8 eV and 5.2 at 6.8 eV."]}, "run_times": {"this_property": ["HSE06 single point with band energies (18 atoms, 16 k-points, bands at 2 k-points, spin-polarised): 40 s on 16 vCPUs (AMD EPYC).", "r²SCAN+U+rVV10 single point with independent-particle optics (18 atoms, 75 k-points, 189 bands, k·p interpolation between the k-points, spin-polarised): 44 s on 16 vCPUs (AMD EPYC).", "r²SCAN+U+rVV10 single point with independent-particle optics (18 atoms, 75 k-points, 1 k-point for the optics, 56 empty bands, spin-polarised): 2.0 min on 16 vCPUs (Intel Xeon).", "Together these used 55 vCPU-minutes."]}}